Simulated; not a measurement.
{"formula": "SiH4Se", "space_group": "Amm2", "property": "electric field gradients and quadrupole couplings", "method": {"name": "r²SCAN+rVV10", "program": "dft", "known_error": "In our tests on 74 crystals, 83 quadrupole couplings of various elements lay typically 10% from the measured ones, and within 25% four times in five, though small ones can be far off."}, "notes": ["The gradients are for atoms at rest. Vzz is the tensor's principal value of largest size. A coupling is the size of eQVzz/h, for the isotope's tabulated quadrupole moment Q (Stone, IAEA, INDC(NDS)-0833, 2021). A site's number counts its element's sites in the structure's order.", "Our tests had no ²H.", "The remaining notes are on the crystal's structure and ground state.", "The gap in r²SCAN+rVV10 is typically 20 to 30% too narrow, by our tests."], "caution": "Some of these results are doubtful; see the notes after them.", "values": {"sites": {"Si": {"Vzz_1e21_V_per_m2": -5.3, "asymmetry": 0.96}, "H1": {"Vzz_1e21_V_per_m2": 1.37, "asymmetry": 0.01, "Vzz_axis": "towards a neighbouring Si", "isotope": "2H", "quadrupole_coupling_size_MHz": 0.095, "highest_NQR_line_MHz": 0.071}, "H2": {"Vzz_1e21_V_per_m2": 3.15, "asymmetry": 0.0, "Vzz_axis": "along b (towards a neighbouring H)", "isotope": "2H", "quadrupole_coupling_size_MHz": 0.218, "highest_NQR_line_MHz": 0.164}, "Se": {"Vzz_1e21_V_per_m2": -36.1, "asymmetry": 0.45}}}, "structure": {"cell": {"a": 3.48, "b": 6.986, "c": 7.82}, "sites": [["Si", "2a", 0, 0, 0], ["H", "4d", 0, 0.1744, 0.1078], ["H", "4e", 0.5, 0.0535, 0.3678], ["Se", "2b", 0.5, 0, 0.8114]], "relaxed_in": "r²SCAN+rVV10", "starting_structure": "a calculated one from the Alexandria database"}, "ground_state": {"method": "r²SCAN+rVV10", "program": "dft", "energy_above_hull_meV_per_atom": 18, "magnetic_order": "none"}, "notes_on_the_results": {"notes": ["Where the asymmetry is near 1, Vzz's sign and axis say little."]}, "run_times": {"this_property": ["r²SCAN+rVV10 single point with electric field gradients (6 atoms, 384 k-points): 11 s on 4 vCPUs (Intel Xeon)."]}}